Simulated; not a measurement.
{"formula": "MgCuSb", "space_group": "F-43m", "property": "Mössbauer parameters", "of": {"nucleus": "121Sb"}, "method": {"name": "r²SCAN", "program": "dft", "known_error": "In our tests its isomer shifts missed 16 measured ones by 0.5 mm/s on average, and its quadrupole couplings missed 83 measured ones of various elements, three of them Sb's, by 10% in the median."}, "notes": ["The parameters are for atoms at rest.", "The isomer shift is against InSb, from the density at the nucleus by a straight line that is fitted to measured shifts. In our tests that line put InSb itself at +0.47 mm/s, and not at zero. How well it ranks similar crystals hasn't been tested.", "The values leave out spin–orbit coupling."], "structure": {"cell": {"a": 6.186}, "sites": [["Mg", "4a", 0, 0, 0], ["Cu", "4c", 0.25, 0.25, 0.25], ["Sb", "4b", 0.5, 0.5, 0.5]], "relaxed_in": "r²SCAN", "starting_structure": "a measured one from the Crystallography Open Database"}, "values": {"sites": {"Sb": {"isomer_shift_mm_per_s": 1.56, "quadrupole_coupling_mm_per_s": 0}}}, "ground_state": {"method": "r²SCAN", "program": "dft", "energy_above_hull_meV_per_atom": 0, "magnetic_order": "none"}, "notes_on_the_results": {"notes": ["By Löwdin's projections, Sb's valence shell holds 1.75 s and 4.50 p electrons. These counts move charge from anions to cations, so they compare only between sites with like neighbours, and to about 0.03 electron. In a few test crystals an s electron was worth about −19 mm/s of shift, and a p electron +1."]}, "run_times": {"this_property": ["r²SCAN single point with electric field gradients, 2 runs (3 atoms): 8 s (19×19×19 k-mesh) and 15 s (26×26×26 k-mesh) on 4 vCPUs (AMD EPYC).", "r²SCAN single point (3 atoms, 15×15×15 k-mesh): 14 s on 4 vCPUs (Intel Xeon).", "Together these used 2.5 vCPU-minutes."]}}